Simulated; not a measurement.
{"formula": "Sr2SeO5", "space_group": "I4mm", "property": "Pockels effect", "method": {"name": "r²SCAN perturbation theory for χ⁽²⁾, the Raman tensors, the Born charges and the vibrations at Γ, in a clamped cell at 0 K and at low optical frequency", "program": "The DFT code, with our own scripts for combining those by Veithen, Gonze and Ghosez's formula", "known_error": "In our tests on ten bulk crystals with gaps over 1.5 eV in r²SCAN, a main entry was typically 16% from the measured one and 0.6 to 1.3 times it, but three or four times off against films of AlN and GaN, and other entries were rougher."}, "notes": ["r is in Voigt's notation, with x, y and z along a, b and c. Symmetry gives the entries that aren't listed, and all change sign in the inverted crystal.", "Each largest value is over all polarisations of the light and directions of the field. The field's sense, which isn't given, is the one that makes r positive, and its parts' signs follow that.", "A field E changes the refractive index n by −n³rE/2.", "The remaining notes are on the crystal's structure and ground state.", "The gap in r²SCAN is typically 20 to 30% too narrow, by our tests."], "caution": "The crystal's structure or ground state is in some doubt; see the notes after the results.", "values": {"largest_r_pm_per_V": 2.1, "largest_n3r_pm_per_V": 11.0, "largest_n3r_over_the_permittivity_along_the_field_pm_per_V": 1.07, "of_the_largest_r": {"light_polarised": "at θ = 31° from z, at any φ", "field": "at θ = 43° from z and at the light's φ plus 180°", "electrons_part_pm_per_V": -0.26, "ions_part_pm_per_V": 2.36, "clamped_permittivity_along_the_field": 12.8, "vibrations_that_give_most": [{"frequency_cm-1": 147, "part_pm_per_V": 1.27, "kinetic_energy": "48% on Sr, 27% on Se and 25% on O"}, {"frequency_cm-1": 63, "part_pm_per_V": 1.21, "kinetic_energy": "78% on O and 20% on Sr"}]}, "of_the_largest_n3r_over_the_permittivity": {"light_polarised": "along c", "field": "along c", "refractive_index": 1.714, "r_pm_per_V": 1.96, "electrons_part_pm_per_V": -0.27, "ions_part_pm_per_V": 2.23, "clamped_permittivity_along_the_field": 9.28, "vibrations_that_give_most": [{"frequency_cm-1": 147, "part_pm_per_V": 2.41, "kinetic_energy": "48% on Sr, 27% on Se and 25% on O"}, {"frequency_cm-1": 857, "part_pm_per_V": 0.46, "kinetic_energy": "85% on O and 15% on Se"}]}, "r_pm_per_V": {"r33": -1.97, "r51": 1.63, "r13": -0.34}, "electrons_parts_pm_per_V": {"r33": 0.27, "r51": -0.26, "r13": -0.24}, "ions_parts_pm_per_V": {"r33": -2.23, "r51": 1.89, "r13": -0.1}, "refractive_indices_for_light_polarised": {"across c": 1.788, "along c": 1.714}}, "structure": {"cell": {"a": 5.742, "c": 7.209}, "sites": [["Sr", "4b", 0, 0.5, 0], ["Se", "2a", 0, 0, 0.2314], ["O", "2a", 0, 0, 0.0017], ["O", "8c", 0.2128, 0.2128, 0.2826]], "relaxed_in": "r²SCAN", "starting_structure": "a calculated one from the Alexandria database"}, "ground_state": {"method": "r²SCAN", "program": "dft", "energy_above_hull_meV_per_atom": 89, "magnetic_order": "none"}, "notes_on_the_results": {"notes": ["The electrons' response keeps r²SCAN's own gap, which is about 2.6 eV on its k-mesh, though a mesh can miss the band edges. The cell is clamped, as above its acoustic resonances, so the part that a piezoelectric strain adds is left out.", "An assumed error of 0.06 eV/Å² in the force constants could change the largest r by about 0.28 pm/V.", "The product n³r is largest for about the same light and field as r.", "The remaining notes are on the crystal's structure and ground state.", "In a separate calculation of its elastic constants at 0 K, a strain lowered the structure's energy, so it came out mechanically unstable. These values are for it undistorted."]}, "run_times": {"this_property": ["r²SCAN DFPT Raman tensors and χ⁽²⁾ with their ground state (8 atoms, 5×5×5 k-mesh, further k-points of its own for the field's response): 19 s on 16 vCPUs (Intel Xeon).", "r²SCAN DFPT Γ-point phonons, permittivity and Born charges with their ground state (8 atoms, 5×5×5 k-mesh, further k-points of its own for the field's response): 21 s on 16 vCPUs (Intel Xeon).", "Together these used 11 vCPU-minutes."]}}